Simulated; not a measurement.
{"formula": "C14H15ClN2", "space_group": "P2_1", "property": "orbital make-up of the electronic states", "method": {"name": "r²SCAN+rVV10, with Löwdin's projections of the states", "program": "our DFT code", "known_error": "In our tests on 61 crystals, our DFT code and VASP agreed within 0.05 eV on a centre and 1 point on a share nine times in ten, but another choice of orbitals often changes a share by 10 to 60% of itself, and typically moves a centre by 0.1 eV, or by 0.3 for an early metal's d and 0.7 for a metal's p."}, "notes": ["Our DFT code projects the states on free atoms' orbitals, made orthogonal by Löwdin's method, and our own script averages over energy, so counts and shares are approximate.", "A shell's centre is the mean energy of the middle 80% of its filled states, over all its element's atoms, and its marks are the means around their 10% and 90% points. Its count includes its share of the bonds, so a formally empty shell has one too.", "Energies are from the valence-band top, and states are counted down to −12 eV. A shell may have gaps between its marks, so its centre is a mean and needn't be a level. Weight in a distant band can pull a mark far out, and the centre too.", "The shares of the highest filled and the lowest empty state are means over any states that are degenerate with them. Those within 0.3 eV can differ, since a flatter band nearby can outweigh that state.", "The rest of the states lies in shells that aren't named, such as most elements' outer s, or in no orbital, as between the atoms.", "The remaining notes are on the crystal's structure and ground state.", "In a crystal of molecules, the gap in r²SCAN+rVV10 was typically 35 to 45% narrower than by G₀W₀ in our tests."], "caution": "Some of these results are doubtful; see the notes after them.", "structure": {"cell": {"a": 7.093, "b": 6.854, "c": 12.884, "beta": 96.84}, "sites": [["C", "2a", 0.0204, 0, 0.2289], ["C", "2a", 0.0236, 0.7803, 0.8852], ["C", "2a", 0.0703, 0.189, 0.2015], ["C", "2a", 0.0916, 0.1872, 0.442], ["C", "2a", 0.1237, 0.3979, 0.83], ["C", "2a", 0.1702, 0.6779, 0.9432], ["C", "2a", 0.2192, 0.1117, 0.3693], ["C", "2a", 0.2199, 0.4897, 0.9172], ["C", "2a", 0.2296, 0.4717, 0.3087], ["C", "2a", 0.237, 0.2574, 0.2771], ["C", "2a", 0.4039, 0.5312, 0.3832], ["C", "2a", 0.4003, 0.7806, 0.6978], ["C", "2a", 0.4241, 0.2144, 0.2311], ["C", "2a", 0.4149, 0.9943, 0.667], ["H", "2a", 0.0122, 0.4268, 0.0922], ["H", "2a", 0.0834, 0.8401, 0.3655], ["H", "2a", 0.0987, 0.5004, 0.3433], ["H", "2a", 0.1618, 0.251, 0.8092], ["H", "2a", 0.2244, 0.5608, 0.2378], ["H", "2a", 0.2747, 0.7565, 0.7375], ["H", "2a", 0.2889, 0.037, 0.6146], ["H", "2a", 0.3349, 0.4157, 0.9641], ["H", "2a", 0.3563, 0.0807, 0.4144], ["H", "2a", 0.3797, 0.6909, 0.6269], ["H", "2a", 0.3922, 0.685, 0.4041], ["H", "2a", 0.417, 0.2915, 0.1561], ["H", "2a", 0.4077, 0.4479, 0.4563], ["H", "2a", 0.4322, 0.0586, 0.2137], ["H", "2a", 0.4187, 0.086, 0.7371], ["N", "2a", -0.0135, 0.2382, 0.4982], ["N", "2a", 0.1369, 0.937, 0.317], ["Cl", "2a", 0.2971, 0.7911, 0.051]], "relaxed_in": "r²SCAN+rVV10", "starting_structure": "a measured one from the Crystallography Open Database"}, "values": {"filled_shells": {"C 2p": {"electrons_per_atom": 2.8, "centre_eV": -5.25, "lower_mark_eV": -9.6, "upper_mark_eV": -2.1}, "H 1s": {"electrons_per_atom": 0.7, "centre_eV": -5.67, "lower_mark_eV": -10.1, "upper_mark_eV": -2.7}, "N 2p": {"electrons_per_atom": 3.6, "centre_eV": -4.75, "lower_mark_eV": -8.7, "upper_mark_eV": -1.5}, "Cl 3p": {"electrons_per_atom": 5.1, "centre_eV": -3.61, "lower_mark_eV": -6.9, "upper_mark_eV": -2.0}}, "shares_within_0.3_eV_of_the_valence_band_top_percent": {"C 2p": 57, "N 2p": 29, "Cl 3p": 9, "H 1s": 1, "the rest": 4}, "shares_within_0.3_eV_of_the_conduction_band_bottom_percent": {"C 2p": 83, "N 2p": 4, "H 1s": 3, "the rest": 10}, "shares_of_the_highest_filled_state_percent": {"C 2p": 59, "N 2p": 25, "Cl 3p": 11, "H 1s": 1, "the rest": 4}, "shares_of_the_lowest_empty_state_percent": {"C 2p": 84, "N 2p": 3, "H 1s": 3, "the rest": 10}}, "ground_state": {"method": "r²SCAN+rVV10", "program": "our DFT code", "energy_above_hull_meV_per_atom": 207, "magnetic_order": "none"}, "notes_on_the_results": {"notes": ["What a shell has below the lowest energy that is counted, as in the 2s bands of N, O and F, is left out, so its count can be short. That limit may run through a band here, so the marks and centres of H 1s may depend on it.", "The remaining notes are on the crystal's structure and ground state.", "Its volume ends 6% smaller than in the measured structure from which it began. The calculation leaves out thermal and zero-point expansion."]}, "run_times": {"this_property": ["Our DFT code, r²SCAN+rVV10 single point with density of states (64 atoms, 48 k-points, 320-point k-mesh for the density of states): 3.3 min on 16 vCPUs (AMD EPYC)."]}}